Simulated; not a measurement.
{"formula": "V3Pd2", "space_group": "I4/mmm", "property": "magnetic ordering temperature, exchange couplings and magnons", "method": {"name": "r²SCAN linear response, with a classical Monte Carlo", "program": "The DFT code and UppASD 6.0.2"}, "notes": ["The spins are turned slightly, with all the electrons free to relax, and the energy is mapped on E = −Σ J e·e over pairs of unit vectors, so a positive J favours parallel spins.", "The Curie–Weiss temperature is much rougher than an ordering temperature, and can have the wrong sign where couplings compete.", "A coupling's neighbours are the number of such pairs that an atom of its first site has, on average.", "An element's sites are numbered as they come in the structure.", "The remaining notes are on the crystal's structure and ground state.", "r²SCAN can give a metal moments that are too large, or that the real one lacks, and can choose the wrong order."], "caution": "Some of these results are doubtful; see the notes after them.", "structure": {"cell": {"a": 2.995, "c": 15.686}, "sites": [["V", "2a", 0, 0, 0], ["V", "4e", 0, 0, 0.4084], ["Pd", "4e", 0, 0, 0.1895]], "relaxed_in": "r²SCAN", "starting_structure": "a calculated one from the Open Quantum Materials Database"}, "values": {"neel_temperature_K": 335, "mean_field_temperature_K": 700, "curie_weiss_temperature_K": -343, "model_keeps_the_order": true, "magnon_bandwidth_meV": 459, "fastest_magnon_speed_km_per_s": 66, "mean_spins_by_hirshfeld_partitioning_μB": {"V2": 1.17}, "chief_couplings": [{"pair": "V2–V2", "distance_Å": 2.87, "neighbours": 1, "spins": "opposed", "J_meV": -9.4}, {"pair": "V2–V2", "distance_Å": 2.99, "neighbours": 4, "spins": "opposed", "J_meV": -20.8}, {"pair": "V2–V2", "distance_Å": 4.15, "neighbours": 4, "spins": "parallel", "J_meV": 21.2}, {"pair": "V2–V2", "distance_Å": 5.12, "neighbours": 2, "spins": "opposed", "J_meV": -6.6}, {"pair": "V2–V2", "distance_Å": 5.12, "neighbours": 2, "spins": "opposed", "J_meV": -3.2}, {"pair": "V2–V2", "distance_Å": 5.99, "neighbours": 4, "spins": "parallel", "J_meV": -7.1}, {"pair": "V2–V2", "distance_Å": 6.64, "neighbours": 4, "spins": "opposed", "J_meV": -3.7}, {"pair": "V2–V2", "distance_Å": 6.7, "neighbours": 8, "spins": "opposed", "J_meV": -3.2}, {"pair": "V2–V2", "distance_Å": 6.86, "neighbours": 4, "spins": "parallel", "J_meV": 1.3}, {"pair": "V2–V2", "distance_Å": 6.86, "neighbours": 4, "spins": "opposed", "J_meV": 0.8}]}, "ground_state": {"method": "r²SCAN", "program": "dft", "energy_above_hull_meV_per_atom": 0, "magnetic_order": "antiferromagnetic"}, "notes_on_the_results": {"notes": ["The state that began with all its spins parallel has lost its moments, and lies 16 meV per spin above this order in r²SCAN, which is far less than parallel spins do in the model. So its spins don't follow the model, and none of these values can be relied on.", "In this calculation it is a metal. The spins of V2 are given the atoms' own moments, by Hirshfeld's partitioning, since the DFT code's figure for the moment that turns with each is much smaller, or of the other sign. The magnons depend on that choice, and are rough.", "All of one atom's couplings add up to: V2 +187 meV. In such a sum each counts as positive where it favours this order. The model fades them out between 12 and 24 Å, and each sum is of the faded ones, though the chief couplings are given whole. Pairs that the crystal's symmetry relates have different couplings in this order, which no Heisenberg model on a rigid lattice would give. The couplings are therefore averaged for all but the magnons, and then add up to: V2 +181 meV. In the model, parallel spins lie 135 meV per spin above this order, with the structure held.", "In the model this order is stable against every small turn, so no spiral, canting or other order lies lower.", "In one direction its order has next to no stiffness, since its layers or chains are hardly coupled or since couplings cancel, and a lone layer or chain of such spins never quite orders. So the Monte Carlo's figure is only an estimate: the temperature at which the order spreads across the finite sample that was simulated, or across one of its layers. Whether and where the real crystal orders would depend on its anisotropy and on quantum fluctuations, which are left out. Couplings that oppose this order cancel 36% of those that favour it. The Monte Carlo's figure is sensitive to errors in that share.", "The magnons are from linear spin-wave theory without anisotropy. The higher magnons would be broadened by the electrons' spin flips. The model holds these small moments at a fixed size, so its magnons may be far off.", "The response is on a k-mesh of 768 points, with a smearing of 0.1 eV.", "Moments this small change their size as they turn, which the model leaves out, so the temperatures may be wrong by a factor of two or more.", "A metal's distant couplings converge slowly. In our test on 142 metals of up to 16 atoms, by the force theorem, a k-mesh 1.5 times as fine, with the couplings faded out by 36 Å, changed the mean-field temperature by a median 1%. It changed those stiffnesses and magnon speeds that we would give as values by a median 3%, and one in ten by over 14%, and it reversed the order's stability against small turns in 9 of the metals."]}, "run_times": {"this_property": ["r²SCAN single point (10 atoms, 100 k-points, spin-polarised, light settings): 15 s on 4 vCPUs (AMD EPYC).", "r²SCAN single point with exchange couplings (10 atoms, 768 k-points, spin-polarised): 13 min on 16 vCPUs (Intel Xeon).", "UppASD, classical Heisenberg Monte Carlo temperature scan with the model's ground state and spin waves (4 spins and 3,250 couplings per cell, supercells of some thousands of spins): 12 min on 4 vCPUs (AMD EPYC).", "Together these used 4.3 vCPU-hours."]}}